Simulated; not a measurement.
{"formula": "KHgRuCl6", "space_group": "P312", "property": "Bader charges", "method": {"name": "r²SCAN+rVV10, with Bader's analysis of the density", "program": "our DFT code", "known_error": "In our tests on over 100 crystals, our DFT code's and VASP's mean charges of an element differed by 0.01 e in the median, and by about 0.3 e at most, in perchlorates, where our DFT code's match a calculation with all the electrons."}, "notes": ["A Bader charge is not an oxidation state: in a salt it's usually smaller, and in an alloy it also counts how the atoms share the space.", "Our own script averages the atoms' charges, and gives any maximum of the density on a bond between two like atoms of a non-metal or metalloid to those atoms.", "The values leave out spin–orbit coupling.", "The remaining notes are on the crystal's structure and ground state.", "Without a U, the gap in r²SCAN+rVV10 of a compound with moments on an open d shell can be several times too narrow.", "The magnetic orders were compared without spin–orbit coupling, which is strong on Ru, and can change which is lowest.", "r²SCAN+rVV10 can choose the wrong magnetic order, or give one to a crystal that really has none."], "values": {"mean_charges_e": {"K": 0.87, "Hg": 0.92, "Ru": 1.26, "Cl": -0.51}, "mean_basin_volumes_Å3": {"K": 21.4, "Hg": 20.8, "Ru": 13.2, "Cl": 30.7}}, "structure": {"cell": {"a": 6.647, "c": 6.479}, "sites": [["K", "1a", 0, 0, 0], ["Hg", "1d", "1/3", "2/3", 0.5], ["Ru", "1f", "2/3", "1/3", 0.5], ["Cl", "6l", 0.3796, 0.0377, 0.292]], "relaxed_in": "r²SCAN+rVV10", "starting_structure": "a calculated one from the Alexandria database"}, "ground_state": {"method": "r²SCAN+rVV10", "program": "our DFT code", "energy_above_hull_meV_per_atom": 37, "magnetic_order": "antiferromagnetic"}, "notes_on_the_results": {"notes": ["The basins leave out 3% of the cell, where the density is under 0.001 electrons per bohr³."]}, "run_times": {"this_property": ["Our DFT code, r²SCAN+rVV10 single point with Bader charges (18 atoms, 256 k-points, spin-polarised): 2.9 min on 16 vCPUs (Intel Xeon)."]}}